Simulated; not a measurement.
{"formula": "Y3MgNi14", "space_group": "R3m", "property": "relaxed structure and formation energy", "method": {"name": "r²SCAN", "program": "dft", "known_error": "On magnetic metals in our tests, it missed measured formation enthalpies by 0.08 eV per atom and volumes by 2% on average. Its competing phases and elements may have used any of our builds. Put on one zero, their energies agreed within 0.13 meV per atom in nine of ten, but about one magnetic run in fifty ended in another state."}, "notes": ["A learned potential took the relaxation's first steps, and DFT finished it. No distortion of lower symmetry was looked for, except any that an order of spins or orbitals brings, so the crystal may be unstable against one.", "The hull is built from a list of measured and predicted phases of these elements, in the same method. Most of those were relaxed by a learned potential and then loosely by DFT, which in a few left the potential's cell as it was.", "In our tests the cohesive energies of 22 transition metals missed by 0.4 eV per atom on average, and a compound carries its elements' errors in proportion.", "The states at the Fermi level are averaged over about 0.1 eV.", "A label such as Y1 counts that element's sites, in the structure's order.", "The formation energy is relative to hcp Y (ferromagnetic in r²SCAN, unlike the real metal; the moments lower that metal by about 40 meV per Y atom), hcp Mg and ferromagnetic fcc Ni.", "Our list of phases has no other structure of this formula, so none was compared."], "caution": "Some of these results are doubtful; see the notes after them.", "structure": {"cell": {"a": 4.86, "c": 35.54}, "sites": [["Y", "3a", 0, 0, 0], ["Y", "3a", 0, 0, 0.0997], ["Y", "3a", 0, 0, 0.2054], ["Mg", "3a", 0, 0, 0.2978], ["Ni", "3a", 0, 0, 0.4285], ["Ni", "3a", 0, 0, 0.539], ["Ni", "3a", 0, 0, 0.6501], ["Ni", "3a", 0, 0, 0.7617], ["Ni", "3a", 0, 0, 0.8727], ["Ni", "9b", 0.1657, 0.8343, 0.3737], ["Ni", "9b", 0.1668, 0.8332, 0.4841], ["Ni", "9b", 0.1668, 0.8332, 0.5944]], "relaxed_in": "r²SCAN", "before_relaxation": {"source": "a guess, made by putting other elements into another crystal's structure, and relaxing or resizing it with learned potentials", "space_group": "R3m", "cell": {"a": 4.865, "c": 35.436}, "sites": [["Y", "3a", 0, 0, 0], ["Y", "3a", 0, 0, 0.0994], ["Y", "3a", 0, 0, 0.2049], ["Mg", "3a", 0, 0, 0.2973], ["Ni", "3a", 0, 0, 0.4288], ["Ni", "3a", 0, 0, 0.5392], ["Ni", "3a", 0, 0, 0.6502], ["Ni", "3a", 0, 0, 0.7621], ["Ni", "3a", 0, 0, 0.8729], ["Ni", "9b", 0.1656, 0.8344, 0.3739], ["Ni", "9b", 0.1668, 0.8332, 0.4843], ["Ni", "9b", 0.1665, 0.8335, 0.5945]]}}, "values": {"formation_energy_eV_per_atom": -0.304, "energy_above_hull_meV_per_atom": 3, "cohesive_energy_eV_per_atom": 4.7, "band_gap_eV": 0.0, "states_at_fermi_level_per_eV_per_atom": 0.79, "unenhanced_sommerfeld_coefficient_mJ_per_K2_per_mol_of_atoms": 1.87, "density_g_per_cm3": 7.63, "volume_Å3_per_atom": 13.46, "magnetic_order": "ferromagnetic", "kind_of_order_is_decided_in_this_method": false, "net_moment_μB_per_formula_unit": 4.17, "dimensions_of_bonding": 3, "is_polar": true, "nearest_neighbours_Å": {"Ni–Ni": 2.4, "Mg–Ni": 2.76, "Y–Ni": 2.81}, "neighbours": {"Y1": "12 Ni (6 at 2.82, 3 at 2.87 and 3 at 2.92 Å), 3 Mg at 3.08 Å and 1 Y at 3.54 Å", "Y2": "18 Ni (6 at 2.81, 6 at 3.03 and 6 at 3.22 Å) and 1 Y at 3.54 Å", "Y3": "18 Ni (6 at 2.81, 6 at 3.11 and 6 at 3.13 Å) and 1 Mg at 3.28 Å", "Mg": "12 Ni (6 at 2.76, 3 at 2.89 and 3 at 3.03 Å) and 4 Y (3 at 3.08 and 1 at 3.28 Å)", "Ni1, Ni2, Ni4 and Ni5": "9 Ni (6 at 2.40 to 2.43 and 3 at 2.81 Å) and 3 Y at 2.81 Å", "Ni3": "6 Ni (3 at 2.42 and 3 at 2.47 Å), 3 Y at 2.87 Å and 3 Mg at 2.89 Å [icosahedron]", "Ni6": "7 Ni at 2.40 to 2.47 Å, 4 Y (2 at 2.82 and 2 at 3.22 Å) and 1 Mg at 3.03 Å [icosahedron]", "Ni7": "8 Ni at 2.40 to 2.43 Å and 4 Y (2 at 3.03 and 2 at 3.11 Å) [icosahedron]", "Ni8": "7 Ni (1 at 2.41, 2 at 2.42 and 4 at 2.43 Å), 2 Mg at 2.76 Å and 3 Y (1 at 2.92 and 2 at 3.13 Å) [icosahedron]"}, "lowest_mixture_of_other_formulas": [{"formula": "YNi5", "space_group": "P6/mmm", "share_of_atoms": 0.667, "formation_energy_eV_per_atom": -0.292, "structure_is_from": "the Materials Project"}, {"formula": "YMgNi4", "space_group": "F-43m", "share_of_atoms": 0.333, "formation_energy_eV_per_atom": -0.337, "structure_is_from": "the Materials Project"}], "energy_above_that_mixture_meV_per_atom": 3}, "notes_on_the_results": {"notes": ["The relaxed crystal is itself among the listed phases, one built by analogy with a form of Pr₃MgNi₁₄.", "The magnetic order is undecided, since the lowest states are too close to rank with confidence. DFT often gives a metal weak moments that the real one lacks, so this one's may not be real."]}, "run_times": {"relaxation_and_ground_state": ["The learned potential PET-OMat, first guess at the structure, which DFT may not use (18 atoms): 8 s on 4 vCPUs (AMD EPYC).", "r²SCAN single point, 2 runs (18 atoms): 23 s (147 k-points, light settings) and 29 s (49 k-points, spin-polarised) on 4 vCPUs (Intel Xeon).", "r²SCAN single point, 17 runs: from 11 s (18 atoms, 147 k-points, spin-polarised, light settings) to 52 s (36 atoms, 200 k-points, spin-polarised) on 16 vCPUs, summing to 6.4 min.", "r²SCAN relaxation (18 atoms, 200 k-points, spin-polarised, 4 steps): 30 s on 16 vCPUs (AMD EPYC).", "r²SCAN single point (18 atoms, 147 k-points, spin-polarised, light settings): 2.5 min on 16 vCPUs (AMD EPYC).", "r²SCAN single point with band energies (18 atoms, 400 k-points, bands at 104 k-points, spin-polarised): 65 s on 16 vCPUs (AMD EPYC).", "Together these used 2.9 vCPU-hours."]}}